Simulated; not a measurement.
{"formula": "Y3Sc3RuTe2", "space_group": "P-62m", "property": "Mössbauer parameters", "of": {"nucleus": "99Ru"}, "method": {"name": "r²SCAN", "program": "dft", "known_error": "In our tests its isomer shifts missed 11 measured ones by 0.06 mm/s on average, of a range of 1.9."}, "notes": ["The parameters are for atoms at rest. Velocities are for the γ ray of 89.4 keV. The coupling is eQVzz, for the excited level's tabulated quadrupole moment Q of +231 mb (Stone, IAEA, INDC(NDS)-0833, 2021).", "The hyperfine field rests on the calculated magnetic order, leaves out its orbital and dipolar parts, which can be as large, and isn't given as a value. In our tests on two oxides, with parallel spins, it was 0.9 and 2.9 times the measured one.", "The isomer shift is against Ru metal, from the density at the nucleus by a straight line that is fitted to the measured shifts of 11 sites. Four of those are complex ions, which we calculated in salts of our own choice. We haven't compared this nucleus's calculated couplings with measured ones.", "Spin–orbit coupling is left out, which can move the gradients at and beside Te. In our tests it moved some heavy elements' by next to nothing, and Bi's in Bi₂Se₃ by over half.", "The gradients are those of the magnetic state, whose order, uneven filling of the orbitals or slight distortion can give a site a gradient or an asymmetry that the structure's symmetry forbids."], "caution": "The crystal's structure or ground state is in some doubt; see the notes after the results.", "values": {"sites": {"Ru": {"isomer_shift_mm_per_s": 0.24, "quadrupole_coupling_mm_per_s": 0.65, "Vzz_1e21_V_per_m2": 8.36, "asymmetry": 0, "Vzz_axis": "along c", "contact_hyperfine_field_T": null}}}, "structure": {"cell": {"a": 7.982, "c": 4.014}, "sites": [["Y", "3f", 0.3909, 0, 0], ["Sc", "3g", 0.7732, 0, 0.5], ["Ru", "1a", 0, 0, 0], ["Te", "2d", "1/3", "2/3", 0.5]], "relaxed_in": "r²SCAN", "starting_structure": "a calculated one from the Open Quantum Materials Database"}, "ground_state": {"method": "r²SCAN", "program": "dft", "energy_above_hull_meV_per_atom": 0, "magnetic_order": "ferromagnetic", "kind_of_order_is_decided_in_this_method": false}, "notes_on_the_results": {"notes": ["At Ru the calculation gives a contact hyperfine field of −3.6 T, counted as positive along the crystal's net spin moment.", "By Löwdin's projections, Ru's d orbitals hold 7.56 electrons, and dxy + dx²−y² − (dxz + dyz)/2 − dz² is 0.00, with z along the axis of Vzz. These counts move charge from anions to cations, so they compare only between sites with like neighbours, and to about 0.03 electron. A positive imbalance makes Vzz more positive, but uneven p orbitals, which aren't counted, often outweigh it.", "The remaining notes are on the crystal's structure and ground state.", "The magnetic order is undecided, since a rougher run with opposed spins, which are slight within the atomic spheres, ended near or below parallel spins and wasn't followed up. DFT often gives a metal weak moments that the real one lacks, so this one's may not be real."]}, "run_times": {"this_property": ["r²SCAN single point with electric field gradients, 2 runs (9 atoms, spin-polarised): 48 s (1,024 k-points) and 84 s (2,420 k-points) on 16 vCPUs (AMD EPYC).", "r²SCAN single point (9 atoms, 588 k-points, spin-polarised): 47 s on 16 vCPUs (AMD EPYC).", "Together these used 48 vCPU-minutes."]}}